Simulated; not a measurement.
{"property": "adsorption energy", "adsorbate": "CoCp2", "adsorbate_name": "bis(cyclopentadienyl)cobalt", "adsorbate_formula": "C10H10Co", "surface": "α-cristobalite SiO₂(101) with 4.9 single silanols per nm²", "series": ["Adsorption of compounds of Co on α-cristobalite SiO₂(101) with 4.9 single silanols per nm², changing the ligands", "Adsorption of the compounds MCp2 on α-cristobalite SiO₂(101) with 4.9 single silanols per nm², changing the central atom M", "Adsorption of CoCp2 on hydroxylated crystalline oxides, changing the oxide", "Adsorption of CoCp2 on hydroxylated SiO₂, changing its form and face", "Adsorption of CoCp2 on the metals, nitrides and oxides that meet in selective deposition, changing the surface", "Adsorption of CoCp2 on α-cristobalite SiO₂(101), changing how the surface is ended"], "definition": "The energy of the slab with one adsorbate, less those of the relaxed clean slab and the free adsorbate, so that a negative one means binding. It has no zero-point, thermal or spin–orbit term.", "method": "Plane-wave PAW DFT, with a dipole correction and Gaussian smearing of 0.01 eV, extrapolated to none. r²SCAN+rVV10 relaxed the slabs at a cutoff of 570 eV with the Γ point. rev-vdW-DF2, RPBE-D3, HSE06-D3 and ωB97M-V are self-consistent single points on those structures, at 510 eV (570 for ωB97M-V). D3 is the dftd3 library's, with zero damping for RPBE and Becke–Johnson damping for HSE06. The free adsorbate is in a box, at Γ, relaxed from a conformer that the learned potential OrbMol chose. The DFT code's cutoffs are the middle of a smooth edge, and its single points have its search for lower electronic states. Its runs with the adsorbate are spin-polarised, with the total moment held.", "slab": "The slab was cut from the bulk crystal, with two sheets of tetrahedra. Its lowest layers are held at the bulk's places, and their cut bonds are capped with H. Its top was annealed with the learned potential PET-MAD-S 1.6, and r²SCAN+rVV10 then chose among several forms. Its cell has 64 O, 32 Si and 16 H, and one adsorbate on one side, which is 0.61 per nm².", "search": "The learned potential PET-MAD with D3 and another learned potential proposed poses from 240 starts and 48 further moves. DFT took a few steps in 14 trials, and went on to relax 4. The search was for the whole molecule, and didn't look for its reactions, whose products may lie much lower. A further search with PET-MAD, from 80 more starts, let the molecule's ligands slip on its metal, and DFT's trials include its best whole poses. Starts were put in contact, so a barrier may lie between the gas and a structure here.", "known_errors": "Against 14 measured energies of small molecules on hydroxylated silica, r²SCAN+rVV10 failed our check. It missed them by 0.51 eV on average (95% of their mean), mostly binding too strongly, and changes between like cases by 0.30 eV (326%). The other methods' errors in the energies were 83% in rev-vdW-DF2, 78% in RPBE-D3, 101% in HSE06-D3 and 93% in ωB97M-V. All but one of those cases set a powder against the best site of a small patch of glass, which has deep hollows and strained Si. They leave out additions across a Si–O bond, by a rule made after the first results. On quartz, the one crystal, r²SCAN+rVV10's error was 5%. None of those adsorbates had Co. In 76 adsorptions of molecules on silicon and, less often, its oxide and nitride, mostly weak ones, the mean differences from our values corrected to CCSD(T) were 8% (0.05 eV) for r²SCAN+rVV10, 10% for rev-vdW-DF2, 12% for ωB97M-V, 15% for RPBE-D3 and 17% for HSE06-D3. In 70 random cases, two searches that were at least as thorough as this one differed by over 0.05 eV in five (by up to 1.2 eV, or about 50%), and in a sixth only one of them found a minimum with the molecule whole. So a lower structure is missed in a few per cent or more. In 25 cases, 1.3 to 2 times the area moved the energy by 0.02 eV on average (1%), and 0.19 at most. In 27 cases on nine crystalline faces, a slab half as thick again moved it by 0.01 eV on average (1%) and 0.08 at most, but on rutile TiO₂(110) the thickness moved it by up to 0.3 eV (12%).", "adsorption_energy_eV": {"r²SCAN+rVV10": -0.72, "rev-vdW-DF2": -0.61, "RPBE-D3": -0.66, "HSE06-D3": -0.77, "ωB97M-V": -0.76}, "agreement": "The 5 functionals agree on the sign. They span 0.16 eV, or 22% of r²SCAN+rVV10's value.", "log10_of_the_desorption_rate_per_s": {"about": "Only an estimate, which takes the binding energy for the barrier. Its prefactor of 1e16 per second is assumed, and could be off by two or three powers of ten. Each 0.1 eV of error in the energy is about another, and r²SCAN+rVV10 mostly binds too strongly, so the true rate is probably higher, and may lie outside the range. A reaction may come first.", "150 °C": {"r²SCAN+rVV10": 7, "range_over_the_functionals": [7, 9]}, "300 °C": {"r²SCAN+rVV10": 10, "range_over_the_functionals": [9, 11]}}, "in_r²SCAN+rVV10": {"geometry": {"about": "A bond here is a distance within 0.4 Å of the sum of two covalent radii, or 0.3 Å with H.", "binding": "No atom of it is within bonding distance of the surface, and it has no ordinary hydrogen bond.", "pair_that_comes_nearest_to_a_bond_ang": {"adsorbate Co to surface H": 2.72}, "height_of_its_lowest_C_over_the_outermost_O_ang": 0.8, "its_most_changed_bonds_free_and_adsorbed_ang": {"Co–C": [[2.054, 2.144], [2.123, 2.053], [2.054, 2.12], [2.066, 2.127]], "C–C": [[1.442, 1.404], [1.405, 1.441], [1.405, 1.44], [1.442, 1.408]]}, "largest_move_in_the_slab_but_for_H_ang": {"O": 0.28}, "shortest_distance_to_its_periodic_images_ang": 8.36}, "parts_of_the_energy_eV": {"straining_the_slab": 0.14, "straining_the_adsorbate": 0.03, "joining_the_two_in_those_shapes": -0.89}, "rVV10's_term_within_the_whole_eV": -0.4, "bader_charges_e": {"net_on_the_adsorbate's_atoms": 0.05}, "dipole_of_the_free_adsorbate_debye": 0.04, "shift_of_the_vacuum_level_on_adsorption_eV": -0.43, "moments_muB": {"free_adsorbate": 1.0, "clean_slab": 0.0, "slab_with_the_adsorbate": 1.0, "of_which_on_the_adsorbate_by_hirshfeld": 0.98}, "structure": {"about": "In Å, from the slab's nearest atom, with z along the outward normal.", "cell_ang": [[12.857, 0.0, 0.0], [-2.052, 12.692, 0.0], [0.0, 0.0, 29.0]], "adsorbate": ["Co -0.75 -1.76 1.94", "C -2.12 -1.90 0.41", "C -2.27 -0.61 1.01", "C -2.54 -0.82 2.38", "C -2.68 -2.24 2.61", "C -2.46 -2.90 1.38", "H -1.87 -2.09 -0.62", "H -2.17 0.35 0.52", "H -2.67 -0.05 3.13", "H -2.89 -2.70 3.56", "H -2.41 -3.97 1.23", "C 1.16 -0.80 2.04", "C 0.68 -1.20 3.31", "C 0.55 -2.63 3.33", "C 0.87 -3.10 2.04", "C 1.19 -1.96 1.23", "H 1.42 0.21 1.73", "H 0.49 -0.54 4.15", "H 0.22 -3.22 4.16", "H 0.82 -4.12 1.70", "H 1.48 -2.00 0.19"], "nearest_atoms_of_the_slab": ["H 0.00 0.00 0.00", "O -1.76 -5.71 -0.44", "H -4.66 -2.51 0.23", "O -1.42 -0.63 -2.62", "O 0.93 -1.59 -2.27", "O -2.76 -4.08 -2.20", "O 0.21 0.53 -0.79", "O -3.92 -0.67 -1.79", "O -0.19 -3.96 -1.76", "O 4.03 -2.68 -0.77", "H 3.79 -0.23 -0.32", "H -4.23 -5.84 -0.38", "Si -1.45 -4.96 -1.86", "Si 0.10 -0.21 -2.24", "Si 0.84 -3.15 -2.71", "Si -2.87 0.05 -2.77", "O -2.70 1.61 -2.38", "O 3.82 0.73 -0.36", "H -1.52 -6.64 -0.38", "O 2.32 -3.75 -2.50", "O -5.42 -2.32 -0.33", "H -2.40 3.66 -0.49", "Si -5.17 -1.70 -1.81", "H 4.88 -2.76 -0.34", "H 0.27 3.00 -0.28", "Si 3.86 -3.38 -2.24", "O -3.31 3.68 -0.81", "O -5.13 -5.97 -0.72"]}}, "orbital_levels_from_the_vacuum_eV": {"about": "A thin slab's edges differ from a thick crystal's, and may be those of either face. An empty level within 1.2 eV of the vacuum is left out.", "r²SCAN+rVV10": {"clean_slab_over_the_whole_zone": {"highest_filled": -8.31, "lowest_empty": -1.59}, "free_adsorbate": {"highest_filled": -3.04, "lowest_empty": -2.17}, "with_the_adsorbate_on_the_mesh": {"highest_filled": -3.37, "lowest_empty": -2.46, "shares_of_those_on_the_adsorbate": [0.98, 0.98]}}, "HSE06": {"clean_slab_over_the_whole_zone": {"highest_filled": -9.17, "lowest_empty": -1.4}, "free_adsorbate": {"highest_filled": -3.93, "lowest_empty": -1.5}, "with_the_adsorbate_on_the_mesh": {"highest_filled": -4.22, "lowest_empty": -1.77, "shares_of_those_on_the_adsorbate": [0.98, 0.98]}}}, "runs_below": "They are those on the slab with its adsorbate, and any that ran out of memory. The references' had like inputs, and are left out with their warnings. The first steps were stopped after six on purpose, which the DFT code can call a failure.", "run_times": ["relaxations with a learned potential, and not DFT (133 atoms): 25 s on one shared H100.", "search for poses with the learned potential PET-MAD-S 1.6.0 and D3, 2 runs (133 atoms): 2,669 to 3,184 s each on 16 vCPUs (AMD EPYC).", "r²SCAN+rVV10 first steps from several poses in the DFT code, 4 runs (133 atoms): 556 to 1,129 s each on 8 vCPUs (AMD EPYC).", "r²SCAN+rVV10 relaxation, 6 runs (133 atoms): 418 to 1,021 s each on 8 vCPUs (AMD EPYC).", "r²SCAN+rVV10 single point, 2 runs (133 atoms): 184 to 464 s each on 8 vCPUs (AMD EPYC).", "rev-vdW-DF2 and RPBE single points (133 atoms): 305 s on 8 vCPUs (AMD EPYC).", "HSE06 single point (133 atoms): 24 s on one H200.", "ωB97M-V single point (133 atoms): 67 s on one H200."]}